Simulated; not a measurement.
{"formula": "Sr3Ca5Mn7FeO24", "space_group": "Cm", "property": "orbital make-up of the electronic states", "method": {"name": "r²SCAN+U (U = 1.7 eV on Mn and 2.5 eV on Fe), with Löwdin's projections of the states", "program": "our DFT code", "known_error": "In our tests on eleven compounds of Cr to Ni, VASP's U, which acts on other orbitals than our DFT code's, gave the d states 1 to 9 points more of the valence edge, in one made the lowest empty state another band's, and moved the d states' centre up by up to 0.4 eV and the anion's p down by up to 0.6 in the five where those were compared, while another choice of orbitals often changes a share by 10 to 60% of itself."}, "notes": ["Our DFT code projects the states on free atoms' orbitals, made orthogonal by Löwdin's method, and our own script averages over energy, so counts and shares are approximate.", "A shell's centre is the mean energy of the middle 80% of its filled states, over all its element's atoms, and its marks are the means around their 10% and 90% points. Its count includes its share of the bonds, so a formally empty shell has one too.", "What a shell has below the lowest energy that is counted, as in the 2s bands of N, O and F, is left out, so its count can be short.", "Energies are from the Fermi level, and states are counted down to −12 eV. A shell may have gaps between its marks, so its centre is a mean and needn't be a level. Weight in a distant band can pull a mark far out, and the centre too.", "The U lowers the filled states of the shell that it acts on and raises the empty ones, so these figures depend on its size.", "Densities of states are of both spins, and are converged to about 5%, except beside narrow peaks and in dips. Those at the Fermi level are averaged over about 0.1 eV, so beside a steep edge they take in its tail.", "The rest of the states lies in shells that aren't named, such as most elements' outer s, or in no orbital, as between the atoms. Most metals' empty p shells aren't projected on, so their neighbours' counts and shares take in part of that weight.", "The empty d shells of Sr and Ca are projected on for the shares, and not for the counts.", "The d shells of Sr and Ca are wide enough to take in part of the neighbours' states, so their weight at the Fermi level can be too high.", "The remaining notes are on the crystal's structure and ground state.", "r²SCAN+U can choose the wrong magnetic order, or give one to a crystal that really has none."], "caution": "The crystal's structure or ground state is in some doubt; see the notes after the results.", "values": {"filled_shells": {"Mn 3d": {"electrons_per_atom": 4.8, "centre_eV": -4.26, "lower_mark_eV": -5.7, "upper_mark_eV": -1.2}, "Fe 3d": {"electrons_per_atom": 5.6, "centre_eV": -5.8, "lower_mark_eV": -7.0, "upper_mark_eV": -1.8}, "O 2p": {"electrons_per_atom": 5.1, "centre_eV": -2.58, "lower_mark_eV": -5.4, "upper_mark_eV": -0.6}}, "states_at_the_fermi_level_per_eV_per_atom": 0.047, "mean_states_per_eV_per_atom_in_ranges_from_the_fermi_level": {"−1.5 to 0 eV": 0.86, "−0.3 to 0 eV": 0.15, "0 to 0.3 eV": 0.037, "0 to 1.5 eV": 0.042}, "shares_at_the_fermi_level_percent": {"O 2p": 78, "Fe 3d": 10, "Mn 3d": 8, "the rest": 4}, "states_at_the_fermi_level_per_eV_per_atom_of_its_element": {"Sr 4d": 0.002, "Ca 3d": 0.002, "Mn 3d": 0.02, "Fe 3d": 0.2, "O 2p": 0.061}}, "structure": {"cell": {"a": 10.665, "b": 10.663, "c": 7.504, "beta": 90}, "sites": [["Sr", "2a", 0, 0, 0], ["Sr", "4b", 0.2493, 0.2502, 0.9977], ["Ca", "2a", 0.0002, 0, 0.513], ["Ca", "2a", 0.4987, 0, 0.0243], ["Ca", "2a", 0.4993, 0, 0.5026], ["Ca", "4b", 0.2503, 0.2505, 0.4988], ["Mn", "2a", 0.2512, 0, 0.7467], ["Mn", "2a", 0.7479, 0, 0.7467], ["Mn", "2a", 0.7498, 0, 0.2542], ["Mn", "4b", 0.4995, 0.2485, 0.7466], ["Mn", "4b", 0.4992, 0.2504, 0.2539], ["Fe", "2a", 0.2489, 0, 0.2536], ["O", "2a", 0.2211, 0, 0.5005], ["O", "2a", 0.2768, 0, 0.9977], ["O", "2a", 0.7188, 0, 0.9983], ["O", "2a", 0.7809, 0, 0.4988], ["O", "4b", 0.0005, 0.279, 0.9982], ["O", "4b", 0.1246, 0.1256, 0.7685], ["O", "4b", 0.1239, 0.3758, 0.2848], ["O", "4b", 0.1257, 0.1275, 0.2297], ["O", "4b", 0.1256, 0.3739, 0.7095], ["O", "4b", 0.3727, 0.3735, 0.2258], ["O", "4b", 0.3737, 0.1259, 0.7129], ["O", "4b", 0.3739, 0.3747, 0.7716], ["O", "4b", 0.3763, 0.1244, 0.2816], ["O", "4b", 0.4969, 0.2799, 0.4992]], "relaxed_in": "r²SCAN+U (U = 1.7 eV on Mn and 2.5 eV on Fe)", "starting_structure": "a calculated one from the Alexandria database"}, "ground_state": {"method": "r²SCAN+U", "program": "our DFT code", "energy_above_hull_meV_per_atom": 43, "magnetic_order": "ferrimagnetic", "kind_of_order_is_decided_in_this_method": false}, "notes_on_the_results": {"notes": ["Within 1.5 eV of the Fermi level the density of states, per eV and atom and averaged over about 0.1 eV, is highest (1.29) at −0.60 eV. It stays above half of that from −1.93 to −0.38 eV, which reaches beyond those 1.5 eV. Unaveraged, it is under 0.002, as in a gap or a very light band, from about +0.77 to +1.02 eV.", "The remaining notes are on the crystal's structure and ground state.", "The magnetic order is undecided, since the lowest states are too close to rank with confidence.", "The electrons with a U may settle in several states, and this is the lowest that a search found in this cell.", "The crystal comes out as a metal with its U, which suits insulators: a U favours moments, and an order of charges or orbitals that would open a gap can be missed."]}, "run_times": {"this_property": ["Our DFT code, r²SCAN+U single point with density of states, 2 runs (40 atoms, 5×5×5 k-mesh, 9×9×9 k-mesh for the density of states, spin-polarised): 23 to 27 min each on 16 vCPUs (Intel Xeon).", "Of these, the runs added for the analysis of the shells (methods run: r²SCAN+U) used 6.2 vCPU-hours.", "Of these, the runs added for the analysis of the Fermi level (methods run: r²SCAN+U) used 7.1 vCPU-hours.", "A calculation may also rest on runs that weren't added for it."]}}